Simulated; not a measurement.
{"material": "amorphous Ti₀.₆Ga₀.₄O₁.₈ on InSb", "family": "amorphous insulators on silicon, germanium and other cubic channels", "design": {"channel": "InSb", "host": "Ti", "guest": "Ga", "share": 0.4, "nitrogen": 0}, "what": "one cell of amorphous Ti₀.₆Ga₀.₄O₁.₈", "formula": "Ga16Ti24O72", "method": "Quenched from the melt with the learned potential PET-MAD, which also gave the vibrations, and relaxed with its cell in r²SCAN (our DFT code). The gap with vibrations is from one snapshot, so its difference from the gap at rest is noisy. A gap is at Γ. It passes over one filled level for every 20 anions, and up to as many empty ones that are spread over fewer than ten atoms. The optical permittivity is from r²SCAN in VASP.", "check_against_measurements": {"summary": "This method failed its check, against internal photoemission from one group on 12 channels and photoemission from seven groups on silicon. Between channels, a change in the insulator's conduction edge over the channel's valence edge was 0.68 eV off (root mean square), where 0.5 was allowed and predicting no change gives 0.70. A change of insulator was 0.69 eV off for electrons, against 0.64, and 0.87 for holes, against 0.92. Without silica, both were about twice as far off as predicting no change. Against internal photoemission, the conduction edges of insulators other than silica lay 0.5 eV too low on silicon, on average, and 0.5 eV too high on germanium. Barriers for holes were 0.7 eV too high on average, and Al₂O₃'s and HfO₂'s on silicon 0.9 to 2.3 eV too high. Nine of the alloy channels weren't compared, SiGe among them. The channel's gap, which the barrier for electrons subtracts, is unchecked, as are the density, the permittivity and the bonds.", "properties": {}}, "caveats": ["By our own rule, a cell is partly crystallised if its cations' strongest Bragg peak is over half a perfect crystal's. Glassy ones have 0.15 to 0.4 of it, and some lie between.", "The hybrid's gaps of these glasses can miss those of real films by about 2 eV either way. Silica's is 9.9 eV against a measured 8.9 (Afanas'ev and Stesmans, 2000)."], "quench_ps": 14.7, "partly_crystallised": false, "density_g_cm3": 3.767, "optical_permittivity_zz": 3.978, "gap_ev": {"r2scan": 3.58, "hse06": 4.756, "dielectric_dependent_pbe0": 5.54, "dielectric_dependent_pbe0_with_vibrations": 5.317}, "cations": {"Ga": {"anions_around": 4.375, "median_bond_angstrom": 1.88}, "Ti": {"anions_around": 5.375, "median_bond_angstrom": 1.931}}, "largest_force_left_ev_angstrom": 0.023, "structure_from_learned_potential": {"lattice_angstrom": [[11.524, 0.0, 0.0], [0.0, 11.524, 0.0], [0.0, 0.0, 11.524]], "sites_fractional": [["O", 0.3137, 0.9576, 0.7179], ["O", 0.4531, 0.6629, 0.6976], ["O", 0.6471, 0.4352, 0.3957], ["Ti", 0.1466, 0.9683, 0.341], ["O", 0.8955, 0.2925, 0.4747], ["Ti", 0.6139, 0.4556, 0.2301], ["Ti", 0.4864, 0.9131, 0.9982], ["O", 0.2498, 0.741, 0.8327], ["Ti", 0.3299, 0.9542, 0.5503], ["O", 0.3933, 0.0962, 0.5352], ["O", 0.1958, 0.1994, 0.1182], ["O", 0.3304, 0.4667, 0.6413], ["O", 0.4926, 0.8169, 0.3208], ["O", 0.312, 0.9515, 0.3803], ["O", 0.6055, 0.0542, 0.6983], ["Ti", 0.6009, 0.5902, 0.4496], ["Ga", 0.975, 0.0734, 0.8595], ["Ti", 0.7498, 0.9978, 0.709], ["O", 0.6382, 0.1938, 0.5063], ["Ti", 0.4103, 0.3717, 0.7343], ["O", 0.1258, 0.6515, 0.0229], ["Ga", 0.7956, 0.2148, 0.1979], ["Ga", 0.3531, 0.6094, 0.5768], ["Ti", 0.9444, 0.7202, 0.0466], ["O", 0.0762, 0.5997, 0.4845], ["O", 0.9925, 0.0134, 0.3988], ["O", 0.0121, 0.7799, 0.1679], ["O", 0.411, 0.1945, 0.748], ["Ga", 0.583, 0.8627, 0.4645], ["O", 0.9897, 0.7691, 0.9016], ["O", 0.4609, 0.8672, 0.5674], ["O", 0.3054, 0.6776, 0.2252], ["Ga", 0.8034, 0.4547, 0.0513], ["O", 0.6729, 0.7309, 0.4873], ["O", 0.8162, 0.1318, 0.3327], ["O", 0.2636, 0.7428, 0.5843], ["Ti", 0.2918, 0.4954, 0.2121], ["O", 0.6358, 0.5228, 0.5961], ["Ga", 0.7156, 0.0755, 0.4367], ["O", 0.3139, 0.38, 0.8596], ["O", 0.469, 0.8326, 0.8582], ["Ga", 0.7208, 0.1113, 0.9754], ["O", 0.5091, 0.3197, 0.6071], ["O", 0.1816, 0.9687, 0.1889], ["O", 0.8554, 0.0872, 0.6247], ["Ti", 0.4693, 0.6916, 0.226], ["Ti", 0.8163, 0.7835, 0.5749], ["Ga", 0.6894, 0.3413, 0.8152], ["Ga", 0.1147, 0.7569, 0.5181], ["O", 0.216, 0.1694, 0.8957], ["O", 0.4684, 0.9911, 0.144], ["O", 0.7613, 0.3742, 0.1827], ["Ti", 0.6536, 0.6806, 0.0053], ["O", 0.0324, 0.3425, 0.004], ["Ti", 0.9861, 0.1734, 0.3857], ["Ti", 0.9913, 0.5576, 0.6049], ["O", 0.4462, 0.6044, 0.4471], ["O", 0.0445, 0.1664, 0.5608], ["O", 0.1523, 0.1439, 0.357], ["O", 0.8549, 0.1754, 0.0524], ["O", 0.6635, 0.534, 0.0704], ["O", 0.0727, 0.5082, 0.8773], ["O", 0.5528, 0.4355, 0.8003], ["O", 0.6123, 0.9846, 0.9638], ["Ti", 0.9751, 0.3797, 0.8484], ["Ga", 0.2049, 0.0447, 0.0473], ["O", 0.283, 0.3746, 0.3046], ["O", 0.5787, 0.0069, 0.3761], ["O", 0.1277, 0.5461, 0.2164], ["O", 0.775, 0.8388, 0.7131], ["O", 0.5213, 0.7568, 0.0798], ["Ti", 0.0222, 0.0052, 0.5898], ["O", 0.9675, 0.837, 0.5546], ["Ga", 0.3244, 0.0795, 0.8206], ["O", 0.9278, 0.5521, 0.0738], ["Ti", 0.2808, 0.2899, 0.9808], ["O", 0.2442, 0.4305, 0.0723], ["O", 0.9807, 0.4068, 0.6793], ["Ti", 0.1073, 0.6758, 0.8539], ["O", 0.8199, 0.4161, 0.894], ["O", 0.9764, 0.2389, 0.2359], ["O", 0.614, 0.6196, 0.2844], ["O", 0.6583, 0.6544, 0.8545], ["Ti", 0.9159, 0.2541, 0.6216], ["O", 0.5373, 0.3221, 0.2174], ["O", 0.7284, 0.9372, 0.5202], ["Ga", 0.5848, 0.5821, 0.7368], ["O", 0.1624, 0.9478, 0.5332], ["Ti", 0.0902, 0.5021, 0.0567], ["O", 0.1318, 0.8023, 0.3626], ["O", 0.6565, 0.1405, 0.1378], ["O", 0.8523, 0.6292, 0.5876], ["O", 0.0623, 0.655, 0.702], ["O", 0.3996, 0.1476, 0.2736], ["Ti", 0.4434, 0.9853, 0.2971], ["Ga", 0.0171, 0.2007, 0.0852], ["Ti", 0.3685, 0.7968, 0.7498], ["Ga", 0.2558, 0.2231, 0.2708], ["O", 0.7566, 0.3191, 0.6703], ["Ga", 0.1412, 0.7092, 0.2323], ["O", 0.4174, 0.2303, 0.0276], ["O", 0.6449, 0.2311, 0.9093], ["O", 0.3354, 0.9926, 0.962], ["O", 0.0446, 0.9954, 0.7412], ["O", 0.9658, 0.2272, 0.8034], ["Ti", 0.5121, 0.1575, 0.6161], ["Ga", 0.6562, 0.3565, 0.5432], ["O", 0.7848, 0.7492, 0.0464], ["O", 0.0476, 0.0604, 0.0025], ["Ti", 0.5053, 0.1851, 0.1498], ["O", 0.8158, 0.0387, 0.8556], ["O", 0.4536, 0.5235, 0.1914]]}, "structure_after_r2scan": {"lattice_angstrom": [[11.233, 0.172, -0.136], [0.172, 11.51, 0.113], [-0.136, 0.113, 11.653]], "sites_fractional": [["O", 0.3354, 0.9486, 0.7262], ["O", 0.4599, 0.6643, 0.6998], ["O", 0.6448, 0.431, 0.3932], ["Ti", 0.1462, 0.9712, 0.3469], ["O", 0.8954, 0.2965, 0.4759], ["Ti", 0.6098, 0.4566, 0.229], ["Ti", 0.4858, 0.9146, 0.0094], ["O", 0.2602, 0.7388, 0.8441], ["Ti", 0.3377, 0.9392, 0.555], ["O", 0.3917, 0.0871, 0.5376], ["O", 0.196, 0.1946, 0.1199], ["O", 0.3239, 0.478, 0.6422], ["O", 0.4958, 0.817, 0.3213], ["O", 0.314, 0.9453, 0.3864], ["O", 0.6036, 0.0511, 0.7022], ["Ti", 0.6083, 0.5892, 0.4456], ["Ga", 0.9816, 0.0721, 0.8602], ["Ti", 0.7534, 0.9977, 0.7108], ["O", 0.6328, 0.1899, 0.5086], ["Ti", 0.4036, 0.3733, 0.7317], ["O", 0.1263, 0.6519, 0.0202], ["Ga", 0.7945, 0.2203, 0.1919], ["Ga", 0.3583, 0.6182, 0.5771], ["Ti", 0.9302, 0.7244, 0.035], ["O", 0.0813, 0.6009, 0.4867], ["O", 0.9882, 0.0199, 0.4033], ["O", 0.9994, 0.7816, 0.157], ["O", 0.3998, 0.1956, 0.7432], ["Ga", 0.5954, 0.8607, 0.4557], ["O", 0.9837, 0.7711, 0.8926], ["O", 0.4775, 0.8608, 0.5608], ["O", 0.2959, 0.6791, 0.2314], ["Ga", 0.7857, 0.4674, 0.0395], ["O", 0.6884, 0.7266, 0.482], ["O", 0.8103, 0.1453, 0.3337], ["O", 0.2696, 0.7553, 0.58], ["Ti", 0.2853, 0.4976, 0.2155], ["O", 0.6426, 0.5166, 0.5909], ["Ga", 0.7171, 0.0773, 0.4365], ["O", 0.3089, 0.383, 0.8593], ["O", 0.4985, 0.7994, 0.8839], ["Ga", 0.7208, 0.1084, 0.9747], ["O", 0.5006, 0.3203, 0.605], ["O", 0.1864, 0.9657, 0.1961], ["O", 0.8595, 0.0875, 0.6269], ["Ti", 0.4659, 0.6931, 0.229], ["Ti", 0.8212, 0.7825, 0.5829], ["Ga", 0.6891, 0.3331, 0.8107], ["Ga", 0.1144, 0.7584, 0.5181], ["O", 0.2113, 0.1709, 0.8931], ["O", 0.4636, 0.9953, 0.1453], ["O", 0.7551, 0.3806, 0.1711], ["Ti", 0.6341, 0.6916, 0.9802], ["O", 0.0462, 0.3388, 0.9972], ["Ti", 0.9818, 0.1797, 0.386], ["Ti", 0.0072, 0.5556, 0.6118], ["O", 0.4503, 0.6087, 0.449], ["O", 0.051, 0.1674, 0.5652], ["O", 0.1517, 0.1448, 0.3583], ["O", 0.8547, 0.1802, 0.0484], ["O", 0.6443, 0.5479, 0.0613], ["O", 0.061, 0.5145, 0.8776], ["O", 0.5499, 0.4322, 0.7946], ["O", 0.6115, 0.9836, 0.9694], ["Ti", 0.9744, 0.3787, 0.8482], ["Ga", 0.209, 0.0387, 0.0549], ["O", 0.2773, 0.375, 0.3073], ["O", 0.5857, 0.0059, 0.3668], ["O", 0.1164, 0.5503, 0.2129], ["O", 0.7744, 0.8378, 0.7168], ["O", 0.5126, 0.7615, 0.0926], ["Ti", 0.026, 0.0089, 0.5959], ["O", 0.9718, 0.8396, 0.5632], ["Ga", 0.3183, 0.0791, 0.8179], ["O", 0.9166, 0.5576, 0.0634], ["Ti", 0.2695, 0.2926, 0.977], ["O", 0.2429, 0.4328, 0.0764], ["O", 0.9893, 0.4034, 0.6812], ["Ti", 0.1089, 0.6783, 0.8554], ["O", 0.8156, 0.4111, 0.8927], ["O", 0.9733, 0.2406, 0.2321], ["O", 0.6176, 0.6178, 0.2838], ["O", 0.6771, 0.6368, 0.8448], ["Ti", 0.9209, 0.2557, 0.6234], ["O", 0.5332, 0.3221, 0.2153], ["O", 0.7349, 0.9379, 0.5214], ["Ga", 0.5954, 0.5733, 0.7295], ["O", 0.1648, 0.9517, 0.5329], ["Ti", 0.0851, 0.5056, 0.0543], ["O", 0.1178, 0.8059, 0.3629], ["O", 0.6575, 0.1412, 0.1333], ["O", 0.8632, 0.6286, 0.6056], ["O", 0.0856, 0.6545, 0.7009], ["O", 0.3992, 0.1475, 0.2776], ["Ti", 0.441, 0.9848, 0.299], ["Ga", 0.0184, 0.1998, 0.0843], ["Ti", 0.3847, 0.7912, 0.7729], ["Ga", 0.2524, 0.2252, 0.2719], ["O", 0.757, 0.3139, 0.6685], ["Ga", 0.1297, 0.7142, 0.2349], ["O", 0.4112, 0.2282, 0.027], ["O", 0.6376, 0.2223, 0.8985], ["O", 0.3318, 0.9844, 0.9584], ["O", 0.0587, 0.9961, 0.7463], ["O", 0.9643, 0.2261, 0.8036], ["Ti", 0.5051, 0.1562, 0.6178], ["Ga", 0.6509, 0.3508, 0.5401], ["O", 0.7676, 0.757, 0.0292], ["O", 0.0498, 0.0562, 0.0055], ["Ti", 0.5025, 0.1859, 0.1511], ["O", 0.8197, 0.0354, 0.8569], ["O", 0.4484, 0.5267, 0.1961]]}, "run_times": ["r²SCAN and HSE06 on the channel's crystal in our DFT code (8 atoms): 59 s on 16 vCPUs (AMD EPYC).", "melt, quench and vibrations of the glass with PET-MAD, 6 runs (112 atoms): 2,426 to 2,593 s each on 4 vCPUs (AMD EPYC).", "r²SCAN relaxation of the glass in our DFT code, 6 runs (112 atoms): 169 to 519 s each on 16 vCPUs (AMD EPYC).", "levels of the glass in our DFT code, once with HSE06 and twice with dielectric-dependent PBE0, 6 runs (112 atoms): 354 to 638 s each on 16 vCPUs (AMD EPYC).", "melt and quench of the insulator on the channel with PET-MAD, 10 runs (296 atoms): 779 to 1,493 s each on 16 vCPUs (Intel Xeon).", "r²SCAN relaxation of the stack in our DFT code, 10 runs (296 atoms): 512 to 1,084 s each on 16 vCPUs (AMD EPYC, Intel Xeon)."]}